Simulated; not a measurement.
{"formula": "C15H10MnO7", "space_group": "C2/c", "property": "refractive index and optical absorption", "method": {"name": "r²SCAN+rVV10 by independent particles, moved to HSE06's gap, without excitons, local fields, phonons or spin–orbit coupling", "program": "dft", "known_error": "We have no test on magnets, and in our tests on 54 other crystals with direct gaps over 1.2 eV, it missed the refractive index measured below the gap by 3% on average."}, "notes": ["The onsets share the error of HSE06's gap. In our tests on eight chalcogenides of divalent manganese, HSE06 missed the measured gap by 0.3 eV on average, and was about 1 eV too narrow in the one oxide.", "Coordinates of k are in the reciprocal axes of the conventional cell.", "The remaining notes are on the crystal's structure and ground state.", "Without a U, the gap in r²SCAN+rVV10 of a compound with moments on an open d shell can be several times too narrow.", "r²SCAN+rVV10 can choose the wrong magnetic order, or give one to a crystal that really has none."], "caution": "Some of these results are doubtful; see the notes after them.", "values": {"refractive_index_at_long_wavelengths": 1.85, "electronic_permittivity": 3.43, "refractive_index_at_589_nm": 1.94, "refractive_index_at_589_nm_by_polarisation": {"perpendicular to the ab plane": 1.55, "along b": 1.96, "along a": 2.24}, "birefringence_at_long_wavelengths": 0.561, "birefringence_at_589_nm": 0.687, "abbe_number": null, "onset_of_direct_absorption_at_1_per_μm_eV": 2.62, "onset_above_band_gap_eV": 0.03, "onset_of_direct_absorption_at_10_per_μm_eV": 3.65, "direct_absorption_at_589_nm_per_μm": 0, "efficiency_of_an_ideal_solar_cell_0.5_μm_thick_by_direct_absorption_percent": 8.1}, "structure": {"cell": {"a": 26.829, "b": 7.208, "c": 6.717, "beta": 96.64}, "sites": [["Mn", "4c", 0.25, 0.25, 0], ["H", "8f", 0.0491, 0.0572, 0.7514], ["H", "8f", 0.1054, 0.2835, 0.2119], ["H", "8f", 0.1387, 0.1335, 0.7361], ["H", "8f", 0.2048, 0.1032, 0.5702], ["H", "8f", 0.2351, 0.0913, 0.3893], ["C", "4e", 0, 0.3453, 0.25], ["C", "8f", 0.0272, 0.345, 0.7439], ["C", "8f", 0.0436, 0.47, 0.2364], ["C", "8f", 0.0611, 0.2002, 0.7432], ["C", "8f", 0.093, 0.426, 0.2209], ["C", "8f", 0.1113, 0.2441, 0.7319], ["C", "8f", 0.1273, 0.4279, 0.7169], ["C", "8f", 0.1806, 0.4686, 0.6944], ["O", "4e", 0, 0.1766, 0.25], ["O", "8f", 0.1928, 0.3683, 0.1559], ["O", "8f", 0.2119, 0.0194, 0.4634], ["O", "8f", 0.2122, 0.3336, 0.7139]], "relaxed_in": "r²SCAN+rVV10", "starting_structure": "a measured one from the Crystallography Open Database"}, "ground_state": {"method": "r²SCAN+rVV10", "program": "dft", "energy_above_hull_meV_per_atom": 168, "magnetic_order": "antiferromagnetic"}, "notes_on_the_results": {"notes": ["Every transition is moved up by 1.44 eV, which makes the least direct gap 2.59 eV, as in HSE06. That is also its band gap.", "The transition across r²SCAN+rVV10's least direct gap, at the zone-boundary point k = (0.5, 0.5, 0), is weak: its Kane energy 2|p|²/m is 0.02 eV, as a mean over polarisations. The first transition at that point whose mean Kane energy is 1 eV or more lies 2.07 eV higher.", "Some polarisation reaches 1 per μm at 2.59 eV, and at 2.93 eV all of them do, a spread of 0.34 eV. The first polarisation lies along a and the last at 4° from c, 79° apart.", "Up to 10 eV, the mean ε₂, smoothed, has 6 peaks, of which the lowest in energy and the most prominent are 0.36 at 2.9 eV, 9.3 at 4.8 eV, 1.9 at 6.4 eV and 2.2 at 7.5 eV.", "The mean index rises by 0.1039 from 656 to 486 nm, for an Abbe number of 9.0, which doesn't count, since the crystal absorbs at or near those wavelengths.", "Sunlight (AM1.5G) offers 5.2 mA/cm² above the band gap of 2.59 eV, of which a film 500 nm thick on a mirror, with no reflection at its front, absorbs 3.9. With only the radiative loss of a perfect absorber with that gap, a film's efficiency would be 8.1%. That is as uncertain as the absorption near the edge.", "The shift exceeds the gap that it corrects, so the strength of the absorption near the edge is uncertain. Where that absorption is strong, the index is uncertain too, even at long wavelengths. In a magnet one shift for all transitions is crude, and those within an ion's own shell, which colour many such crystals, are missing."]}, "run_times": {"this_property": ["HSE06 single point with band energies (66 atoms, 15 k-points, bands at 6 k-points, spin-polarised): 2.5 min on 16 vCPUs (AMD EPYC).", "r²SCAN+rVV10 single point with independent-particle optics, 2 runs (66 atoms, 75 k-points, spin-polarised): 4.1 min (1 k-point for the optics, 89 empty bands) and 2.3 h (168 empty bands) on 16 vCPUs (AMD EPYC).", "Together these used 39 vCPU-hours."]}}